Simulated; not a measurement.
{"formula": "Ba2AgO2Br", "space_group": "R-3m", "property": "orbital make-up of the electronic states", "method": {"name": "r²SCAN+rVV10, with Löwdin's projections of the states", "program": "our DFT code", "known_error": "In our tests on 61 crystals, our DFT code and VASP agreed within 0.05 eV on a centre and 1 point on a share nine times in ten, but another choice of orbitals often changes a share by 10 to 60% of itself, and typically moves a centre by 0.1 eV, or by 0.3 for an early metal's d and 0.7 for a metal's p."}, "notes": ["Our DFT code projects the states on free atoms' orbitals, made orthogonal by Löwdin's method, and our own script averages over energy, so counts and shares are approximate.", "A shell's centre is the mean energy of the middle 80% of its filled states, over all its element's atoms, and its marks are the means around their 10% and 90% points. Its count includes its share of the bonds, so a formally empty shell has one too.", "What a shell has below the lowest energy that is counted, as in the 2s bands of N, O and F, is left out, so its count can be short.", "Energies are from the valence-band top, and states are counted down to −12 eV, or −17 for Ba 5p. A shell may have gaps between its marks, so its centre is a mean and needn't be a level. Weight in a distant band can pull a mark far out, and the centre too.", "The shares of the highest filled and the lowest empty state are means over any states that are degenerate with them. Those within 0.3 eV can differ, since a flatter band nearby can outweigh that state.", "The empty d shell of Ba is projected on for the shares, and not for the counts.", "The d shell of Ba is wide enough to take in part of the neighbours' states, so its weight in the filled states can be too high.", "These states are calculated without spin–orbit coupling, which would split Ba 5p and Br 4p.", "The remaining notes are on the crystal's structure and ground state.", "r²SCAN+rVV10 puts Cu's and Ag's filled d levels too high, so such a compound's gap is typically 0.8 to 1.5 eV too narrow, and can close."], "caution": "Some of these results are doubtful; see the notes after them.", "structure": {"cell": {"a": 4.253, "c": 30.577}, "sites": [["Ag", "3a", 0, 0, 0], ["Ba", "6c", 0, 0, 0.2447], ["O", "6c", 0, 0, 0.066], ["Br", "3b", 0, 0, 0.5]], "relaxed_in": "r²SCAN+rVV10", "starting_structure": "a calculated one, made by putting other elements into a structure from the Materials Project or the Crystallography Open Database and relaxing it with the learned potential PET-OMat"}, "values": {"filled_shells": {"Ag 4d": {"electrons_per_atom": 9.6, "centre_eV": -2.81, "lower_mark_eV": -3.8, "upper_mark_eV": -0.7}, "Ba 5p": {"electrons_per_atom": 5.9, "centre_eV": -11.03, "lower_mark_eV": -11.3, "upper_mark_eV": -10.1}, "O 2p": {"electrons_per_atom": 5.3, "centre_eV": -1.46, "lower_mark_eV": -4.1, "upper_mark_eV": -0.2}, "Br 4p": {"electrons_per_atom": 5.8, "centre_eV": -2.54, "lower_mark_eV": -3.0, "upper_mark_eV": -2.0}}, "shares_within_0.3_eV_of_the_valence_band_top_percent": {"O 2p": 66, "Ag 4d": 22, "Ba 5d": 6, "Br 4p": 1, "the rest": 5}, "shares_within_0.3_eV_of_the_conduction_band_bottom_percent": {"Ba 5d": 44, "O 2p": 10, "Ag 4d": 3, "Br 4p": 2, "the rest": 41}, "shares_of_the_highest_filled_state_percent": {"O 2p": 69, "Ag 4d": 20, "Ba 5d": 4, "Br 4p": 2, "the rest": 5}, "shares_of_the_lowest_empty_state_percent": {"Ba 5d": 56, "O 2p": 7, "the rest": 37}}, "ground_state": {"method": "r²SCAN+rVV10", "program": "our DFT code", "energy_above_hull_meV_per_atom": 27, "magnetic_order": "none"}, "notes_on_the_results": {"notes": ["The highest energy at which Ba 5p holds most of the states is −10.43 eV, and the next band begins 6.10 eV above that.", "The rest of the states lies in shells that aren't named, such as most elements' outer s, or in no orbital, as between the atoms. At the conduction-band bottom it is so large that the named shells are a poor description. Most metals' empty p shells aren't projected on, so their neighbours' counts and shares take in part of that weight."]}, "run_times": {"this_property": ["Our DFT code, r²SCAN+rVV10 single point with density of states, 2 runs (6 atoms, 7×7×7 k-mesh, 15×15×15 k-mesh for the density of states): 22 to 26 s each on 16 vCPUs (Intel Xeon).", "Of these, the runs added for the analysis of the shells (methods run: r²SCAN+rVV10) used 5.9 vCPU-minutes.", "Of these, the runs added for the analysis of the band edges (methods run: r²SCAN+rVV10) used 6.9 vCPU-minutes.", "A calculation may also rest on runs that weren't added for it."]}}